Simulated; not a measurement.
{"formula": "CaRu4Sn6", "space_group": "I-42m", "property": "Mössbauer parameters", "of": {"nucleus": "119Sn"}, "method": {"name": "r²SCAN", "program": "dft", "known_error": "In our tests its isomer shifts missed 27 measured ones by 0.12 mm/s on average, and its splittings were typically a quarter off, and too large for tin(II)."}, "notes": ["The parameters are for atoms at rest. Velocities are for the γ ray of 23.87 keV. The splitting has the sign of eQVzz, for the excited level's tabulated quadrupole moment Q of −132 mb (Stone, IAEA, INDC(NDS)-0833, 2021). A site's number counts its element's sites in the structure's order.", "The isomer shift is against CaSnO₃ or SnO₂, from the density at the nucleus by a straight line that is fitted to the measured shifts of 27 sites. How well it ranks similar crystals hasn't been tested.", "Spin–orbit coupling is left out, which can move the gradients at and beside Sn. In our tests it moved some heavy elements' by next to nothing, and Bi's in Bi₂Se₃ by over half.", "Where the asymmetry is near 1, the signs and Vzz's axis say little."], "values": {"sites": {"Sn1": {"isomer_shift_mm_per_s": 1.84, "quadrupole_splitting_mm_per_s": -1.89, "Vzz_1e21_V_per_m2": 20.0, "asymmetry": 0.95, "Vzz_axis": "along c"}, "Sn2": {"isomer_shift_mm_per_s": 1.97, "quadrupole_splitting_mm_per_s": 2.39, "Vzz_1e21_V_per_m2": -28.5, "asymmetry": 0.25, "Vzz_axis": "towards a neighbouring Ru"}}, "mean_isomer_shift_mm_per_s": 1.93}, "structure": {"cell": {"a": 6.886, "c": 9.845}, "sites": [["Ca", "2a", 0, 0, 0], ["Ru", "8i", 0.1665, 0.1665, 0.4189], ["Sn", "4c", 0, 0.5, 0], ["Sn", "8i", 0.1788, 0.1788, 0.7076]], "relaxed_in": "r²SCAN", "starting_structure": "a calculated one from the Open Quantum Materials Database"}, "ground_state": {"method": "r²SCAN", "program": "dft", "energy_above_hull_meV_per_atom": 0, "magnetic_order": "none"}, "notes_on_the_results": {"notes": ["By Löwdin's projections, Sn1's valence shell holds 1.38 s and 2.61 p electrons, of which the p orbital along the axis of Vzz holds 0.73 electrons, and the two across it 0.94 each on average; Sn2's valence shell holds 1.42 s and 2.54 p electrons, of which the p orbital along the axis of Vzz holds 1.01 electrons, and the two across it 0.77 each on average. These counts move charge from anions to cations, so they compare only between sites with like neighbours, and to about 0.03 electron. In our tests such counts followed large changes of a gradient, but not always those of about 10%. In a few test crystals an s electron was worth about +3.6 mm/s of shift, and a p electron −0.4."]}, "run_times": {"this_property": ["r²SCAN single point with electric field gradients (11 atoms, 800 k-points): 18 s on 16 vCPUs (AMD EPYC).", "r²SCAN single point with electric field gradients (11 atoms, 7×7×7 k-mesh): 27 s on 4 vCPUs (AMD EPYC).", "r²SCAN single point (11 atoms, 7×7×7 k-mesh): 40 s on 4 vCPUs (AMD EPYC).", "Together these used 9.3 vCPU-minutes."]}}